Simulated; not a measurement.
{"formula": "C6H22N4O16P4Zn4", "space_group": "P-1", "property": "refractive index and optical absorption", "method": {"name": "r²SCAN+rVV10 by independent particles, moved to HSE06's gap, without excitons, local fields, phonons or spin–orbit coupling", "program": "dft", "known_error": "In our tests on 54 crystals with direct gaps over 1.2 eV, it missed the refractive index measured below the gap by 3% on average, while Abbe numbers were about a quarter too high, and absorption near the edge was often only half the measured."}, "notes": ["The onsets share the error of HSE06's gap. In our tests on 19 crystals other than halides to which it gave over 6 eV, HSE06 missed the measured gap, mostly an edge of absorption, by 0.65 eV on average, and was usually too narrow.", "The remaining notes are on the crystal's structure and ground state.", "The gap in r²SCAN+rVV10 is typically 20 to 30% too narrow, by our tests."], "structure": {"cell": {"a": 8.19, "b": 8.155, "c": 8.943, "alpha": 111.03, "beta": 109.14, "gamma": 104.06}, "sites": [["N", "2i", 0.0409, 0.396, 0.2976], ["N", "2i", 0.2917, 0.78, 0.0882], ["H", "2i", 0.0152, 0.8953, 0.7987], ["H", "2i", 0.0412, 0.203, 0.0682], ["H", "2i", -0.0138, 0.5044, 0.7429], ["H", "2i", 0.0578, 0.3366, 0.5077], ["H", "2i", 0.1721, 0.6915, 0.6299], ["H", "2i", 0.1866, 0.4462, 0.3583], ["H", "2i", 0.1894, 0.7451, 0.1285], ["H", "2i", 0.3057, 0.6571, 0.0165], ["H", "2i", 0.2955, 0.0298, 0.0693], ["H", "2i", 0.3319, 0.8667, 0.9039], ["H", "2i", 0.4175, 0.8745, 0.2079], ["Zn", "2i", 0.208, 0.9726, 0.4663], ["Zn", "2i", 0.4815, 0.4661, 0.2203], ["C", "2i", 0.0212, 0.6021, 0.5634], ["C", "2i", 0.0405, 0.8024, 0.8573], ["C", "2i", 0.249, 0.8781, 0.9781], ["P", "2i", 0.1818, 0.2766, 0.8155], ["P", "2i", 0.4861, 0.7629, 0.5434], ["O", "2i", 0.022, 0.7271, 0.2421], ["O", "2i", 0.1678, 0.0948, 0.6714], ["O", "2i", 0.2554, 0.2797, 0.998], ["O", "2i", 0.3077, 0.4648, 0.8328], ["O", "2i", 0.2965, 0.143, 0.3758], ["O", "2i", 0.3938, 0.6512, 0.3355], ["O", "2i", 0.4121, 0.9204, 0.6001], ["O", "2i", 0.4232, 0.6239, 0.6123]], "relaxed_in": "r²SCAN+rVV10", "starting_structure": "a measured one from the Crystallography Open Database"}, "values": {"refractive_index_at_long_wavelengths": 1.63, "electronic_permittivity": 2.65, "refractive_index_at_589_nm": 1.64, "refractive_index_at_589_nm_by_polarisation": {"at 30° from b": 1.63, "at 40° from a": 1.64, "at 45° from c": 1.65}, "birefringence_at_long_wavelengths": 0.021, "birefringence_at_589_nm": 0.022, "abbe_number": 75, "onset_of_direct_absorption_at_1_per_μm_eV": 6.86, "onset_above_band_gap_eV": 0.53, "onset_of_direct_absorption_at_10_per_μm_eV": 7.6, "direct_absorption_at_589_nm_per_μm": 0, "efficiency_of_an_ideal_solar_cell_0.5_μm_thick_by_direct_absorption_percent": 0.0}, "ground_state": {"method": "r²SCAN+rVV10", "program": "dft", "energy_above_hull_meV_per_atom": 71, "magnetic_order": "none"}, "notes_on_the_results": {"notes": ["Every transition is moved up by 1.38 eV, which makes the least direct gap 6.34 eV, as in HSE06. That is also its band gap, to within 0.02 eV.", "The transition across r²SCAN+rVV10's least direct gap, at Γ, is forbidden or nearly so: its Kane energy 2|p|²/m is under 0.01 eV. The first transition at that point whose mean Kane energy is 1 eV or more lies 1.08 eV higher.", "Direct absorption that is under 1 per μm, but can still matter in a thick piece, begins at the least direct gap of 6.34 eV.", "Some polarisation reaches 1 per μm at 6.77 eV, and at 7.05 eV all of them do, a spread of 0.28 eV. The first polarisation lies at 46° from c and the last at 46° from a, 86° apart."]}, "run_times": {"this_property": ["HSE06 single point with band energies (56 atoms, 18 k-points, bands at 6 k-points): 57 s on 16 vCPUs (AMD EPYC).", "r²SCAN+rVV10 single point with independent-particle optics, 2 runs (56 atoms, 48 k-points): 46 s (1 k-point for the optics, 87 empty bands) and 13 min (125 empty bands) on 16 vCPUs (AMD EPYC).", "Together these used 3.9 vCPU-hours."]}}